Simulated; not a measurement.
{"formula": "Sc4MgPtCu2", "space_group": "R-3m", "property": "electric field gradients and quadrupole couplings", "method": {"name": "r²SCAN", "program": "dft", "known_error": "These runs use's own PAW data, which differ from the ground state's."}, "notes": ["The gradients are for atoms at rest. Vzz is the tensor's principal value of largest size. A coupling is the size of eQVzz/h, for the isotope's tabulated quadrupole moment Q (Stone, IAEA, INDC(NDS)-0833, 2021). A site's number counts its element's sites in the structure's order.", "Spin–orbit coupling is left out, which can move the gradients at and beside Pt. In our tests it moved some heavy elements' by next to nothing, and Bi's in Bi₂Se₃ by over half.", "We haven't compared a gradient at Pt with measurement, so the known error doesn't cover it."], "caution": "Some of these results are doubtful; see the notes after them.", "values": {"sites": {"Sc1": {"Vzz_1e21_V_per_m2": 1.17, "asymmetry": 0.0, "isotope": "45Sc", "quadrupole_coupling_size_MHz": 6.22, "highest_NQR_line_MHz": 1.33}, "Sc2": {"Vzz_1e21_V_per_m2": -1.27, "asymmetry": 0.0, "isotope": "45Sc", "quadrupole_coupling_size_MHz": 6.76, "highest_NQR_line_MHz": 1.45}, "Mg": {"Vzz_1e21_V_per_m2": -0.89, "asymmetry": 0.0, "isotope": "25Mg", "quadrupole_coupling_size_MHz": 4.28, "highest_NQR_line_MHz": 1.28}, "Pt": {"Vzz_1e21_V_per_m2": 9.4, "asymmetry": 0.0, "Vzz_axis": "along c (towards a neighbouring Sc)"}, "Cu": {"Vzz_1e21_V_per_m2": 1.12, "asymmetry": 0.0, "isotope": "63Cu", "quadrupole_coupling_size_MHz": 5.98, "highest_NQR_line_MHz": 2.99}}}, "structure": {"cell": {"a": 4.694, "c": 23.297}, "sites": [["Sc", "6c", 0, 0, 0.1309], ["Sc", "6c", 0, 0, 0.3835], ["Mg", "3a", 0, 0, 0], ["Pt", "3b", 0, 0, 0.5], ["Cu", "6c", 0, 0, 0.2621]], "relaxed_in": "r²SCAN", "starting_structure": "a calculated one from the Alexandria database"}, "ground_state": {"method": "r²SCAN", "program": "dft", "energy_above_hull_meV_per_atom": 54, "magnetic_order": "none"}, "notes_on_the_results": {"notes": ["By Löwdin's projections in the DFT code, Pt's d orbitals hold 9.01 electrons, and dxy + dx²−y² − (dxz + dyz)/2 − dz² is +0.01, with z along the axis of Vzz. These counts move charge from anions to cations, so they compare only between sites with like neighbours, and to about 0.03 electron. A positive imbalance makes Vzz more positive, but uneven p orbitals, which aren't counted, often outweigh it.", "The gradient at Pt is what is left of large parts that cancel.", "At Sc1, Sc2, Mg and Cu, a coarser mesh of k-points may change the gradient by up to a quarter, or by 0.04 × 10²¹ V/m² where it is small."]}, "run_times": {"this_property": ["r²SCAN single point with electric field gradients (8 atoms, 2,916 k-points): 99 s on 4 vCPUs (Intel Xeon).", "r²SCAN single point with electric field gradients on a coarser k-mesh as a check (8 atoms, 1,372 k-points): 63 s on 4 vCPUs (Intel Xeon).", "r²SCAN single point (8 atoms, 784 k-points): 15 s on 4 vCPUs (AMD EPYC).", "Together these used 12 vCPU-minutes."]}}